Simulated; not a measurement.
{"material": "amorphous Mg₁O₀.₆₁N₀.₂₆ on InGaAs₂", "family": "amorphous insulators on silicon, germanium and other cubic channels", "design": {"channel": "InGaAs2", "host": "Mg", "guest": null, "share": 0.4, "nitrogen": 0.3}, "what": "one periodic stack of amorphous Mg₁O₀.₆₁N₀.₂₆ and InGaAs₂(001), with two interfaces", "formula": "Ga24In24Mg103As40N30O70", "method": "A stack is periodic, with two abrupt interfaces on InGaAs₂(001), and has no native oxide, interlayer, hydrogen or fixed charge. Both of the channel's faces end in Ga and In. The insulator has just enough extra anions to take the electrons of the faces' cut bonds. The channel is an unstrained, ordered cell of eight atoms, and not a random alloy. The insulator was melted and quenched between the faces by the learned potential PET-MAD, with every mass set to 25 u, under restraints that keep the channel whole, its back bonds free of anions, the anions apart and the film unpolarised. Then r²SCAN relaxed it for up to about eight steps at one k-point, with the channel's inner planes held, and lined up the two sides by the potentials at their atoms. The insulator's edges are medians over 6 cells of the glass alone, which PET-MAD quenched and r²SCAN relaxed. They are from PBE0 with 1/ε∞ of exact exchange, in one snapshot of PET-MAD's zero-point and 300 K vibrations. The channel's edges are HSE06's at r²SCAN's lattice, with the valence edge raised as spin–orbit coupling raises r²SCAN's. The code is our DFT code, but for the channel's lattice and spin–orbit shift and the glass's ε∞, which are VASP's.", "check_against_measurements": {"summary": "This method failed its check, against internal photoemission from one group on 12 channels and photoemission from seven groups on silicon. Between channels, a change in the insulator's conduction edge over the channel's valence edge was 0.68 eV off (root mean square), where 0.5 was allowed and predicting no change gives 0.70. A change of insulator was 0.69 eV off for electrons, against 0.64, and 0.87 for holes, against 0.92. Without silica, both were about twice as far off as predicting no change. Against internal photoemission, the conduction edges of insulators other than silica lay 0.5 eV too low on silicon, on average, and 0.5 eV too high on germanium. Barriers for holes were 0.7 eV too high on average, and Al₂O₃'s and HfO₂'s on silicon 0.9 to 2.3 eV too high. Nine of the alloy channels weren't compared, SiGe among them. The channel's gap, which the barrier for electrons subtracts, is unchecked, as are the density, the permittivity and the bonds.", "properties": {}}, "caveats": ["The potential feels no long-range field, and it sets where the ions near the interface end up, and so the interface's dipole. Melting eight pairs again in r²SCAN moved their mean barriers by up to 0.7 eV, and the standard errors leave that out.", "A stack has a gap if r²SCAN gives it over 0.3 eV at its one k-point. The others are averaged in, and the mean is unsound if they are the majority.", "By our own rule, a cell is partly crystallised if its cations' strongest Bragg peak is over half a perfect crystal's. Glassy ones have 0.15 to 0.4 of it, and some lie between.", "The hybrid's gaps of these glasses can miss those of real films by about 2 eV either way. Silica's is 9.9 eV against a measured 8.9 (Afanas'ev and Stesmans, 2000)."], "this_stack": {"electron_barrier_ev": 1.657, "hole_barrier_ev": 1.076, "r2scan_gap_at_one_k_point_ev": 1.057}, "mean_of_all_stacks": {"electron_barrier_ev": 1.502, "hole_barrier_ev": 1.232, "percent_with_a_gap": 80.0}, "partly_crystallised": false, "strongest_bragg_peak_of_the_cations": 0.137, "mean_atom_of_the_channel_faces": {"bonds_to_insulator_anions": 1.938, "bonds_to_insulator_cations": 0.75, "bonds_along_the_face": 0.0, "share_with_under_four_bonds": 0.062}, "largest_force_left_ev_angstrom": 0.137, "quench_ps": 14.4, "structure_from_learned_potential": {"lattice_angstrom": [[11.782, 0.0, 0.0], [0.0, 11.782, 0.0], [0.0, 0.0, 35.099]], "sites_fractional": [["Ga", 0.0233, 0.0364, 0.4219], ["In", 0.229, 0.2369, 0.415], ["Ga", 0.0128, 0.5114, 0.4132], ["In", 0.2256, 0.7327, 0.4192], ["Ga", 0.5038, 0.024, 0.4118], ["In", 0.7358, 0.2409, 0.4148], ["Ga", 0.5081, 0.536, 0.4291], ["In", 0.7326, 0.7355, 0.4181], ["As", 0.1123, 0.375, 0.3737], ["As", 0.3841, 0.1418, 0.3725], ["As", 0.1083, 0.8797, 0.3807], ["As", 0.3898, 0.6349, 0.38], ["As", 0.6035, 0.3866, 0.3815], ["As", 0.8897, 0.13, 0.3768], ["As", 0.6092, 0.8719, 0.3764], ["As", 0.8859, 0.634, 0.3764], ["Ga", 0.9988, 0.2506, 0.3332], ["In", 0.2505, 0.9993, 0.3363], ["Ga", 0.0017, 0.7554, 0.3347], ["In", 0.2558, 0.5035, 0.336], ["Ga", 0.5049, 0.2594, 0.334], ["In", 0.7515, 0.9989, 0.3361], ["Ga", 0.4997, 0.7514, 0.3338], ["In", 0.7481, 0.499, 0.3367], ["As", 0.1151, 0.125, 0.2937], ["As", 0.385, 0.375, 0.2937], ["As", 0.1151, 0.625, 0.2937], ["As", 0.385, 0.875, 0.2937], ["As", 0.6151, 0.125, 0.2937], ["As", 0.885, 0.375, 0.2937], ["As", 0.6151, 0.625, 0.2937], ["As", 0.885, 0.875, 0.2937], ["Ga", 0.0, 0.0, 0.2518], ["In", 0.25, 0.25, 0.2518], ["Ga", 0.0, 0.5, 0.2518], ["In", 0.25, 0.75, 0.2518], ["Ga", 0.5, 0.0, 0.2518], ["In", 0.75, 0.25, 0.2518], ["Ga", 0.5, 0.5, 0.2518], ["In", 0.75, 0.75, 0.2518], ["As", 0.1151, 0.375, 0.2098], ["As", 0.385, 0.125, 0.2098], ["As", 0.1151, 0.875, 0.2098], ["As", 0.385, 0.625, 0.2098], ["As", 0.6151, 0.375, 0.2098], ["As", 0.885, 0.125, 0.2098], ["As", 0.6151, 0.875, 0.2098], ["As", 0.885, 0.625, 0.2098], ["Ga", 0.0, 0.25, 0.1678], ["In", 0.25, 0.0, 0.1678], ["Ga", 0.0, 0.75, 0.1678], ["In", 0.25, 0.5, 0.1678], ["Ga", 0.5, 0.25, 0.1678], ["In", 0.75, 0.0, 0.1678], ["Ga", 0.5, 0.75, 0.1678], ["In", 0.75, 0.5, 0.1678], ["As", 0.1151, 0.125, 0.1259], ["As", 0.385, 0.375, 0.1259], ["As", 0.1151, 0.625, 0.1259], ["As", 0.385, 0.875, 0.1259], ["As", 0.6151, 0.125, 0.1259], ["As", 0.885, 0.375, 0.1259], ["As", 0.6151, 0.625, 0.1259], ["As", 0.885, 0.875, 0.1259], ["Ga", 0.0009, 0.0014, 0.0848], ["In", 0.2563, 0.2482, 0.0804], ["Ga", 0.9944, 0.5016, 0.0854], ["In", 0.2526, 0.7535, 0.0837], ["Ga", 0.4944, 0.9989, 0.0799], ["In", 0.7523, 0.2498, 0.0836], ["Ga", 0.5001, 0.5004, 0.0828], ["In", 0.747, 0.7515, 0.0842], ["As", 0.1196, 0.3957, 0.0428], ["As", 0.3876, 0.1229, 0.0295], ["As", 0.1285, 0.8981, 0.043], ["As", 0.3919, 0.6376, 0.0408], ["As", 0.6327, 0.3795, 0.0383], ["As", 0.8844, 0.1195, 0.04], ["As", 0.6144, 0.8683, 0.0384], ["As", 0.877, 0.6226, 0.0433], ["Ga", 0.0268, 0.2427, 0.0101], ["In", 0.1931, 0.0496, 0.9855], ["Ga", 0.0107, 0.7523, 0.0127], ["In", 0.2201, 0.5615, 0.9989], ["Ga", 0.5597, 0.2181, 0.9938], ["In", 0.7508, 0.9865, 0.9957], ["Ga", 0.525, 0.7438, 0.9863], ["In", 0.733, 0.545, 0.9881], ["O", 0.936, 0.4791, 0.4578], ["N", 0.0537, 0.2341, 0.5269], ["O", 0.3439, 0.9591, 0.7772], ["N", 0.5691, 0.5994, 0.9654], ["Mg", 0.4373, 0.8432, 0.4713], ["Mg", 0.7561, 0.0057, 0.4597], ["Mg", 0.1012, 0.2311, 0.7169], ["Mg", 0.5536, 0.0969, 0.8679], ["Mg", 0.1745, 0.5988, 0.7924], ["Mg", 0.4173, 0.3673, 0.4953], ["Mg", 0.3243, 0.7072, 0.6931], ["O", 0.6588, 0.3817, 0.8107], ["N", 0.427, 0.9999, 0.4569], ["N", 0.7731, 0.4549, 0.6997], ["Mg", 0.026, 0.5749, 0.4921], ["Mg", 0.6226, 0.3797, 0.7226], ["O", 0.9294, 0.8516, 0.7336], ["N", 0.8718, 0.2404, 0.8076], ["Mg", 0.6634, 0.8603, 0.5137], ["N", 0.4967, 0.3213, 0.6837], ["Mg", 0.7897, 0.3366, 0.8493], ["O", 0.6372, 0.8825, 0.7817], ["Mg", 0.8416, 0.6367, 0.8775], ["O", 0.3096, 0.3494, 0.5419], ["O", 0.6374, 0.0992, 0.4325], ["N", 0.8969, 0.5014, 0.8413], ["O", 0.5084, 0.2551, 0.8832], ["O", 0.6326, 0.3923, 0.6021], ["O", 0.2873, 0.7743, 0.4759], ["Mg", 0.0605, 0.2184, 0.6448], ["O", 0.4272, 0.8124, 0.7162], ["Mg", 0.7114, 0.4864, 0.6463], ["N", 0.4492, 0.6841, 0.8006], ["Mg", 0.2085, 0.2473, 0.501], ["Mg", 0.6479, 0.2807, 0.9188], ["N", 0.1376, 0.463, 0.5959], ["N", 0.8729, 0.9595, 0.8149], ["Mg", 0.2167, 0.4404, 0.647], ["Mg", 0.4683, 0.4997, 0.6834], ["Mg", 0.3809, 0.9732, 0.7135], ["Mg", 0.1913, 0.5369, 0.7234], ["N", 0.8169, 0.2361, 0.9014], ["Mg", 0.2676, 0.0234, 0.4783], ["Mg", 0.6013, 0.1561, 0.6968], ["Mg", 0.7036, 0.9944, 0.8209], ["Mg", 0.2464, 0.3466, 0.7845], ["Mg", 0.5382, 0.1031, 0.4849], ["Mg", 0.6821, 0.2992, 0.515], ["N", 0.9567, 0.1582, 0.6916], ["N", 0.4682, 0.8165, 0.9417], ["O", 0.1471, 0.3905, 0.8298], ["O", 0.6861, 0.4263, 0.8882], ["Mg", 0.0391, 0.0861, 0.4957], ["Mg", 0.5395, 0.5407, 0.5941], ["O", 0.5723, 0.5896, 0.6466], ["Mg", 0.584, 0.8561, 0.7268], ["O", 0.528, 0.3331, 0.9575], ["O", 0.6876, 0.7565, 0.7022], ["O", 0.2535, 0.7752, 0.6511], ["O", 0.638, 0.6294, 0.5597], ["Mg", 0.969, 0.1375, 0.7765], ["Mg", 0.6819, 0.6099, 0.731], ["O", 0.6634, 0.977, 0.8757], ["Mg", 0.5951, 0.5949, 0.5052], ["Mg", 0.2755, 0.5061, 0.5626], ["N", 0.7658, 0.6618, 0.7811], ["Mg", 0.1532, 0.8021, 0.5096], ["O", 0.679, 0.7023, 0.8708], ["Mg", 0.4046, 0.618, 0.9333], ["O", 0.0572, 0.7392, 0.7996], ["Mg", 0.0942, 0.7466, 0.656], ["O", 0.2732, 0.3145, 0.8946], ["O", 0.3345, 0.2183, 0.7585], ["Mg", 0.6228, 0.8311, 0.9026], ["O", 0.087, 0.0249, 0.7582], ["O", 0.9271, 0.2765, 0.6142], ["O", 0.304, 0.1222, 0.5226], ["O", 0.4024, 0.3808, 0.8167], ["Mg", 0.9053, 0.8849, 0.867], ["Mg", 0.9594, 0.1706, 0.5722], ["O", 0.5378, 0.0191, 0.7203], ["Mg", 0.2906, 0.9545, 0.8343], ["Mg", 0.702, 0.2304, 0.7882], ["Mg", 0.0326, 0.9107, 0.7968], ["Mg", 0.6206, 0.5705, 0.9056], ["O", 0.1349, 0.5859, 0.4387], ["Mg", 0.8563, 0.4192, 0.9129], ["Mg", 0.0623, 0.4959, 0.864], ["Mg", 0.4708, 0.4643, 0.9891], ["Mg", 0.0109, 0.9873, 0.7088], ["Mg", 0.4344, 0.2198, 0.8056], ["Mg", 0.2287, 0.1007, 0.7774], ["O", 0.2133, 0.7079, 0.7364], ["Mg", 0.5157, 0.9917, 0.949], ["N", 0.8949, 0.0221, 0.5937], ["O", 0.8023, 0.8743, 0.5412], ["O", 0.7844, 0.2989, 0.4682], ["N", 0.202, 0.2886, 0.6739], ["O", 0.6676, 0.0286, 0.5069], ["O", 0.1241, 0.9323, 0.8431], ["Mg", 0.1718, 0.2474, 0.8541], ["O", 0.5233, 0.2496, 0.5109], ["Mg", 0.3663, 0.6603, 0.5128], ["Mg", 0.8297, 0.2817, 0.7046], ["N", 0.6394, 0.11, 0.9627], ["Mg", 0.7806, 0.0498, 0.5475], ["Mg", 0.1616, 0.3052, 0.5706], ["O", 0.1926, 0.5804, 0.5177], ["Mg", 0.7753, 0.5344, 0.5575], ["Mg", 0.285, 0.7576, 0.5988], ["O", 0.6556, 0.5911, 0.4447], ["N", 0.0988, 0.1999, 0.9651], ["Mg", 0.5279, 0.754, 0.5686], ["Mg", 0.1322, 0.7607, 0.8559], ["N", 0.5784, 0.1217, 0.8112], ["O", 0.0576, 0.1663, 0.8765], ["Mg", 0.5151, 0.008, 0.7764], ["Mg", 0.2528, 0.5045, 0.4688], ["Mg", 0.9667, 0.4275, 0.5965], ["Mg", 0.7442, 0.5181, 0.8102], ["O", 0.3022, 0.5438, 0.6797], ["O", 0.1817, 0.9468, 0.9335], ["Mg", 0.2026, 0.0418, 0.5592], ["Mg", 0.9044, 0.1321, 0.8538], ["O", 0.8055, 0.7799, 0.6369], ["Mg", 0.177, 0.3626, 0.9393], ["O", 0.6965, 0.2349, 0.733], ["Mg", 0.02, 0.9014, 0.6032], ["O", 0.4222, 0.0331, 0.9026], ["N", 0.5922, 0.8751, 0.6028], ["O", 0.2919, 0.1358, 0.8344], ["Mg", 0.0654, 0.6058, 0.5635], ["Mg", 0.8468, 0.0999, 0.6449], ["O", 0.5411, 0.5206, 0.7341], ["Mg", 0.092, 0.0125, 0.8901], ["Mg", 0.3342, 0.8902, 0.9142], ["N", 0.3161, 0.4762, 0.9575], ["Mg", 0.2986, 0.1721, 0.6378], ["Mg", 0.84, 0.7676, 0.9437], ["Mg", 0.5463, 0.2756, 0.6317], ["Mg", 0.4144, 0.3836, 0.9192], ["O", 0.1398, 0.963, 0.5119], ["Mg", 0.3, 0.4553, 0.8559], ["Mg", 0.0683, 0.8226, 0.943], ["O", 0.7268, 0.8891, 0.9429], ["Mg", 0.8484, 0.7843, 0.6906], ["O", 0.307, 0.0447, 0.672], ["Mg", 0.9206, 0.3376, 0.5101], ["O", 0.8378, 0.5225, 0.61], ["Mg", 0.3501, 0.279, 0.7078], ["O", 0.9742, 0.6626, 0.6825], ["Mg", 0.3594, 0.176, 0.8869], ["Mg", 0.0041, 0.5929, 0.9387], ["Mg", 0.4381, 0.5235, 0.7789], ["O", 0.7992, 0.2274, 0.5474], ["O", 0.703, 0.465, 0.5122], ["Mg", 0.9057, 0.6577, 0.6286], ["N", 0.8261, 0.5838, 0.9368], ["O", 0.9357, 0.849, 0.9784], ["N", 0.4466, 0.532, 0.884], ["O", 0.103, 0.2518, 0.771], ["N", 0.1043, 0.6777, 0.9756], ["Mg", 0.3777, 0.6725, 0.8516], ["O", 0.5248, 0.7635, 0.5083], ["O", 0.1643, 0.1611, 0.6008], ["O", 0.2806, 0.4928, 0.7646], ["O", 0.3045, 0.8162, 0.8662], ["Mg", 0.2169, 0.9371, 0.646], ["Mg", 0.0472, 0.7251, 0.7412], ["Mg", 0.7549, 0.2712, 0.601], ["N", 0.1424, 0.1144, 0.447], ["Mg", 0.9341, 0.6189, 0.7976], ["O", 0.945, 0.4951, 0.5397], ["O", 0.4411, 0.1673, 0.6046], ["Mg", 0.3558, 0.7842, 0.7664], ["Mg", 0.8989, 0.8442, 0.4985], ["Mg", 0.8073, 0.8357, 0.7749], ["O", 0.0373, 0.7235, 0.6021], ["O", 0.9251, 0.0007, 0.4653], ["N", 0.679, 0.1552, 0.64], ["Mg", 0.542, 0.4003, 0.8519], ["O", 0.2, 0.9044, 0.5894], ["O", 0.0561, 0.9107, 0.6603], ["O", 0.9229, 0.0134, 0.9022], ["Mg", 0.7704, 0.4685, 0.4623], ["N", 0.3866, 0.6409, 0.571], ["Mg", 0.561, 0.038, 0.6171], ["Mg", 0.9976, 0.3724, 0.7975], ["O", 0.7568, 0.8352, 0.4652], ["O", 0.2794, 0.3405, 0.4618], ["Mg", 0.9185, 0.5301, 0.7142], ["Mg", 0.4098, 0.2118, 0.5527], ["Mg", 0.7614, 0.0481, 0.9163], ["Mg", 0.7698, 0.8794, 0.5958], ["O", 0.0098, 0.7291, 0.5083], ["O", 0.2024, 0.6013, 0.849], ["N", 0.4343, 0.5312, 0.4768], ["Mg", 0.9696, 0.1816, 0.9235], ["N", 0.978, 0.7463, 0.8953], ["O", 0.0385, 0.4423, 0.9171], ["Mg", 0.6371, 0.7514, 0.6469], ["Mg", 0.6137, 0.7307, 0.811], ["N", 0.0347, 0.5346, 0.7555]]}, "structure_after_r2scan": {"lattice_angstrom": [[11.782, 0.0, 0.0], [0.0, 11.782, 0.0], [0.0, 0.0, 35.099]], "sites_fractional": [["Ga", 0.0178, 0.0241, 0.4216], ["In", 0.2272, 0.2198, 0.4154], ["Ga", 0.0113, 0.5, 0.415], ["In", 0.2214, 0.7262, 0.426], ["Ga", 0.5002, 0.0053, 0.4125], ["In", 0.7323, 0.2244, 0.417], ["Ga", 0.5074, 0.5206, 0.4303], ["In", 0.7309, 0.7169, 0.4188], ["As", 0.1138, 0.3667, 0.375], ["As", 0.3861, 0.1314, 0.3734], ["As", 0.108, 0.8689, 0.3822], ["As", 0.3874, 0.6328, 0.3833], ["As", 0.6032, 0.3752, 0.3825], ["As", 0.8891, 0.1257, 0.3766], ["As", 0.6129, 0.8617, 0.3769], ["As", 0.8873, 0.6237, 0.377], ["Ga", 0.997, 0.2489, 0.3334], ["In", 0.247, 0.9941, 0.3372], ["Ga", 0.0, 0.751, 0.3352], ["In", 0.2546, 0.5024, 0.3376], ["Ga", 0.5015, 0.2546, 0.3344], ["In", 0.7496, 0.996, 0.3365], ["Ga", 0.4957, 0.747, 0.3347], ["In", 0.7448, 0.4933, 0.3374], ["As", 0.1151, 0.125, 0.2937], ["As", 0.385, 0.375, 0.2937], ["As", 0.1151, 0.625, 0.2937], ["As", 0.385, 0.875, 0.2937], ["As", 0.6151, 0.125, 0.2937], ["As", 0.885, 0.375, 0.2937], ["As", 0.6151, 0.625, 0.2937], ["As", 0.885, 0.875, 0.2937], ["Ga", 0.0, 0.0, 0.2518], ["In", 0.25, 0.25, 0.2518], ["Ga", 0.0, 0.5, 0.2518], ["In", 0.25, 0.75, 0.2518], ["Ga", 0.5, 0.0, 0.2518], ["In", 0.75, 0.25, 0.2518], ["Ga", 0.5, 0.5, 0.2518], ["In", 0.75, 0.75, 0.2518], ["As", 0.1151, 0.375, 0.2098], ["As", 0.385, 0.125, 0.2098], ["As", 0.1151, 0.875, 0.2098], ["As", 0.385, 0.625, 0.2098], ["As", 0.6151, 0.375, 0.2098], ["As", 0.885, 0.125, 0.2098], ["As", 0.6151, 0.875, 0.2098], ["As", 0.885, 0.625, 0.2098], ["Ga", 0.0, 0.25, 0.1678], ["In", 0.25, 0.0, 0.1678], ["Ga", 0.0, 0.75, 0.1678], ["In", 0.25, 0.5, 0.1678], ["Ga", 0.5, 0.25, 0.1678], ["In", 0.75, 0.0, 0.1678], ["Ga", 0.5, 0.75, 0.1678], ["In", 0.75, 0.5, 0.1678], ["As", 0.1151, 0.125, 0.1259], ["As", 0.385, 0.375, 0.1259], ["As", 0.1151, 0.625, 0.1259], ["As", 0.385, 0.875, 0.1259], ["As", 0.6151, 0.125, 0.1259], ["As", 0.885, 0.375, 0.1259], ["As", 0.6151, 0.625, 0.1259], ["As", 0.885, 0.875, 0.1259], ["Ga", 0.0016, 0.9998, 0.0849], ["In", 0.2583, 0.2461, 0.0806], ["Ga", 0.993, 0.5024, 0.086], ["In", 0.2527, 0.7534, 0.0839], ["Ga", 0.4944, 0.9969, 0.0793], ["In", 0.7539, 0.2469, 0.0837], ["Ga", 0.5027, 0.4979, 0.0826], ["In", 0.7473, 0.7515, 0.0842], ["As", 0.1195, 0.3941, 0.0453], ["As", 0.3847, 0.1195, 0.0305], ["As", 0.1267, 0.8936, 0.0433], ["As", 0.3923, 0.636, 0.0421], ["As", 0.633, 0.3767, 0.039], ["As", 0.8839, 0.1149, 0.0406], ["As", 0.6111, 0.8636, 0.0388], ["As", 0.8739, 0.6182, 0.044], ["Ga", 0.0287, 0.2394, 0.0133], ["In", 0.1883, 0.0443, 0.9866], ["Ga", 0.0083, 0.7467, 0.0136], ["In", 0.2191, 0.5548, 0.001], ["Ga", 0.5582, 0.2086, 0.9944], ["In", 0.7518, 0.9791, 0.9964], ["Ga", 0.5189, 0.7332, 0.9874], ["In", 0.7286, 0.5404, 0.9885], ["O", 0.9371, 0.4658, 0.4604], ["N", 0.0458, 0.2164, 0.5282], ["O", 0.3333, 0.9353, 0.7819], ["N", 0.5631, 0.5888, 0.9671], ["Mg", 0.4315, 0.8236, 0.4757], ["Mg", 0.7518, 0.9809, 0.4589], ["Mg", 0.0856, 0.193, 0.7191], ["Mg", 0.5458, 0.0802, 0.8678], ["Mg", 0.1498, 0.5517, 0.7989], ["Mg", 0.4145, 0.3436, 0.4966], ["Mg", 0.3197, 0.6756, 0.6908], ["O", 0.6552, 0.366, 0.8129], ["N", 0.4191, 0.977, 0.4566], ["N", 0.7639, 0.4217, 0.7012], ["Mg", 0.0366, 0.5626, 0.4937], ["Mg", 0.6152, 0.3519, 0.7243], ["O", 0.9243, 0.8234, 0.7345], ["N", 0.8688, 0.2169, 0.8099], ["Mg", 0.6679, 0.8263, 0.5107], ["N", 0.4902, 0.2916, 0.686], ["Mg", 0.789, 0.3248, 0.8482], ["O", 0.6258, 0.8632, 0.7817], ["Mg", 0.8388, 0.6365, 0.8797], ["O", 0.306, 0.3171, 0.5433], ["O", 0.6338, 0.0827, 0.4342], ["N", 0.8824, 0.4899, 0.8495], ["O", 0.5036, 0.2393, 0.885], ["O", 0.6245, 0.363, 0.6042], ["O", 0.2796, 0.7611, 0.4835], ["Mg", 0.0481, 0.1828, 0.6452], ["O", 0.4183, 0.7782, 0.7187], ["Mg", 0.7059, 0.4544, 0.6472], ["N", 0.4446, 0.6637, 0.8042], ["Mg", 0.2049, 0.2238, 0.5021], ["Mg", 0.6457, 0.2691, 0.9192], ["N", 0.1329, 0.432, 0.5977], ["N", 0.8664, 0.9345, 0.8092], ["Mg", 0.2093, 0.4045, 0.6486], ["Mg", 0.4639, 0.4684, 0.6843], ["Mg", 0.3766, 0.9328, 0.7042], ["Mg", 0.181, 0.513, 0.7236], ["N", 0.8169, 0.2368, 0.9033], ["Mg", 0.2554, 0.9998, 0.4773], ["Mg", 0.5897, 0.1307, 0.6982], ["Mg", 0.6983, 0.9751, 0.8204], ["Mg", 0.2477, 0.3289, 0.7835], ["Mg", 0.5342, 0.078, 0.4851], ["Mg", 0.6813, 0.2757, 0.5157], ["N", 0.9436, 0.1237, 0.6918], ["N", 0.4644, 0.8057, 0.943], ["O", 0.1379, 0.3775, 0.8292], ["O", 0.6729, 0.4183, 0.8884], ["Mg", 0.0266, 0.0774, 0.4942], ["Mg", 0.5367, 0.513, 0.5948], ["O", 0.5684, 0.5602, 0.6483], ["Mg", 0.5769, 0.8299, 0.7272], ["O", 0.5271, 0.3228, 0.9587], ["O", 0.6831, 0.7295, 0.7034], ["O", 0.2592, 0.7509, 0.6482], ["O", 0.6387, 0.6066, 0.5621], ["Mg", 0.9341, 0.0826, 0.781], ["Mg", 0.678, 0.5804, 0.7336], ["O", 0.6574, 0.9639, 0.8766], ["Mg", 0.5879, 0.5706, 0.5074], ["Mg", 0.2707, 0.4718, 0.5634], ["N", 0.7535, 0.6396, 0.7849], ["Mg", 0.1567, 0.7992, 0.5252], ["O", 0.6714, 0.6858, 0.8713], ["Mg", 0.3956, 0.6048, 0.9347], ["O", 0.0518, 0.7059, 0.7996], ["Mg", 0.1017, 0.7137, 0.6643], ["O", 0.269, 0.3024, 0.8959], ["O", 0.3363, 0.1955, 0.7598], ["Mg", 0.6198, 0.8176, 0.9025], ["O", 0.0789, 0.0037, 0.7577], ["O", 0.918, 0.2481, 0.6148], ["O", 0.2967, 0.0925, 0.5227], ["O", 0.3932, 0.3615, 0.8181], ["Mg", 0.9228, 0.8754, 0.8611], ["Mg", 0.9431, 0.1438, 0.5718], ["O", 0.5237, 0.9901, 0.7191], ["Mg", 0.2725, 0.9361, 0.8359], ["Mg", 0.6956, 0.2131, 0.7899], ["Mg", 0.0284, 0.8765, 0.7918], ["Mg", 0.6059, 0.56, 0.9058], ["O", 0.1326, 0.5745, 0.441], ["Mg", 0.8367, 0.4228, 0.9098], ["Mg", 0.05, 0.4692, 0.867], ["Mg", 0.4696, 0.453, 0.9898], ["Mg", 0.007, 0.9578, 0.7078], ["Mg", 0.4308, 0.2017, 0.806], ["Mg", 0.2209, 0.0827, 0.7772], ["O", 0.1733, 0.6803, 0.7178], ["Mg", 0.5221, 0.9775, 0.9487], ["N", 0.8769, 0.9935, 0.5957], ["O", 0.7969, 0.8431, 0.5426], ["O", 0.7869, 0.2833, 0.4695], ["N", 0.1911, 0.251, 0.6756], ["O", 0.6596, 0.9936, 0.5063], ["O", 0.1013, 0.9121, 0.8446], ["Mg", 0.1685, 0.2324, 0.8526], ["O", 0.5209, 0.2243, 0.5115], ["Mg", 0.3538, 0.6297, 0.5141], ["Mg", 0.8158, 0.2465, 0.7032], ["N", 0.6393, 0.1004, 0.9646], ["Mg", 0.7675, 0.0199, 0.5481], ["Mg", 0.1538, 0.2741, 0.572], ["O", 0.1956, 0.5413, 0.5173], ["Mg", 0.7749, 0.5126, 0.5584], ["Mg", 0.2932, 0.7186, 0.5978], ["O", 0.6546, 0.5751, 0.4469], ["N", 0.1031, 0.2, 0.9687], ["Mg", 0.5259, 0.728, 0.5688], ["Mg", 0.1227, 0.7377, 0.8577], ["N", 0.5716, 0.1026, 0.8115], ["O", 0.0576, 0.1645, 0.8816], ["Mg", 0.5026, 0.9916, 0.7754], ["Mg", 0.2523, 0.48, 0.4669], ["Mg", 0.9607, 0.398, 0.596], ["Mg", 0.7193, 0.5148, 0.8227], ["O", 0.2986, 0.5071, 0.6811], ["O", 0.177, 0.9411, 0.9352], ["Mg", 0.1907, 0.0143, 0.5577], ["Mg", 0.9042, 0.1338, 0.8608], ["O", 0.8139, 0.7624, 0.6365], ["Mg", 0.1826, 0.3519, 0.9426], ["O", 0.6877, 0.2049, 0.7352], ["Mg", 0.9682, 0.8526, 0.6132], ["O", 0.4197, 0.0213, 0.9053], ["N", 0.5786, 0.8437, 0.608], ["O", 0.2833, 0.1152, 0.8373], ["Mg", 0.0585, 0.5845, 0.5661], ["Mg", 0.8313, 0.068, 0.6461], ["O", 0.534, 0.4947, 0.7357], ["Mg", 0.0817, 0.0074, 0.8928], ["Mg", 0.3301, 0.8803, 0.916], ["N", 0.3143, 0.4626, 0.9607], ["Mg", 0.2879, 0.1412, 0.6367], ["Mg", 0.8411, 0.7649, 0.9434], ["Mg", 0.5361, 0.2478, 0.6332], ["Mg", 0.4125, 0.3701, 0.9203], ["O", 0.115, 0.949, 0.5112], ["Mg", 0.294, 0.4388, 0.8578], ["Mg", 0.0676, 0.8119, 0.9434], ["O", 0.7194, 0.8788, 0.9445], ["Mg", 0.8424, 0.7581, 0.6914], ["O", 0.3025, 0.0041, 0.6644], ["Mg", 0.9302, 0.3315, 0.5064], ["O", 0.8324, 0.4938, 0.6116], ["Mg", 0.3412, 0.2484, 0.7076], ["O", 0.956, 0.6302, 0.6863], ["Mg", 0.3531, 0.1612, 0.8885], ["Mg", 0.0002, 0.5775, 0.9409], ["Mg", 0.4308, 0.5079, 0.7796], ["O", 0.7821, 0.1906, 0.5497], ["O", 0.6981, 0.4427, 0.5137], ["Mg", 0.9031, 0.6241, 0.6324], ["N", 0.8237, 0.5796, 0.939], ["O", 0.9339, 0.8447, 0.9796], ["N", 0.4375, 0.5174, 0.8861], ["O", 0.1121, 0.2272, 0.7722], ["N", 0.1012, 0.668, 0.977], ["Mg", 0.3665, 0.6566, 0.8539], ["O", 0.5251, 0.7391, 0.5095], ["O", 0.154, 0.1246, 0.6009], ["O", 0.2698, 0.4842, 0.7672], ["O", 0.2905, 0.8005, 0.8694], ["Mg", 0.2071, 0.9032, 0.6363], ["Mg", 0.0266, 0.6844, 0.7406], ["Mg", 0.7438, 0.2391, 0.6022], ["N", 0.1369, 0.1008, 0.4475], ["Mg", 0.9164, 0.5846, 0.7991], ["O", 0.9412, 0.4745, 0.5411], ["O", 0.4331, 0.1405, 0.6052], ["Mg", 0.362, 0.77, 0.7708], ["Mg", 0.9108, 0.8254, 0.5028], ["Mg", 0.7969, 0.8099, 0.7739], ["O", 0.035, 0.6908, 0.6083], ["O", 0.917, 0.9913, 0.4633], ["N", 0.6674, 0.1277, 0.6431], ["Mg", 0.5335, 0.3813, 0.8527], ["O", 0.2184, 0.8574, 0.5771], ["O", 0.0546, 0.879, 0.6606], ["O", 0.9136, 0.9978, 0.897], ["Mg", 0.7681, 0.4529, 0.4639], ["N", 0.39, 0.6023, 0.5708], ["Mg", 0.5459, 0.0093, 0.6204], ["Mg", 0.9976, 0.3363, 0.7925], ["O", 0.7696, 0.8106, 0.4658], ["O", 0.2773, 0.3171, 0.463], ["Mg", 0.9111, 0.4902, 0.7143], ["Mg", 0.4051, 0.1813, 0.5526], ["Mg", 0.7623, 0.0328, 0.9161], ["Mg", 0.7487, 0.8516, 0.5959], ["O", 0.0205, 0.7083, 0.5178], ["O", 0.1909, 0.5794, 0.8542], ["N", 0.4312, 0.5088, 0.4773], ["Mg", 0.9801, 0.23, 0.9252], ["N", 0.975, 0.7374, 0.8973], ["O", 0.0308, 0.4165, 0.9215], ["Mg", 0.6295, 0.7202, 0.6485], ["Mg", 0.605, 0.7171, 0.8115], ["N", 0.0193, 0.4976, 0.7587]]}, "definitions": "The barrier for holes is the channel's valence edge less the insulator's, and that for electrons is the insulator's conduction edge less the channel's. By our own rule, the glass's valence edge passes over one filled level for every 20 anions, which in oxides usually puts it 0.2 to 0.7 eV under the highest, and with nitrogen can put it further. Its conduction edge passes over up to as many empty levels that are spread over fewer than ten atoms.", "run_times": ["r²SCAN and HSE06 on the channel's crystal in our DFT code (8 atoms): 279 s on 16 vCPUs (AMD EPYC).", "melt, quench and vibrations of the glass with PET-MAD, 6 runs (140 atoms): 3,152 to 3,461 s each on 4 vCPUs (AMD EPYC).", "r²SCAN relaxation of the glass in our DFT code, 6 runs (140 atoms): 93 to 361 s each on 16 vCPUs (AMD EPYC).", "levels of the glass in our DFT code, once with HSE06 and twice with dielectric-dependent PBE0, 6 runs (140 atoms): 344 to 725 s each on 16 vCPUs (AMD EPYC, Intel Xeon).", "melt and quench of the insulator on the channel with PET-MAD, 10 runs (291 atoms): 701 to 1,598 s each on 16 vCPUs (AMD EPYC, Intel Xeon).", "r²SCAN relaxation of the stack in our DFT code, 10 runs (291 atoms): 402 to 1,300 s each on 16 vCPUs (Intel Xeon)."]}